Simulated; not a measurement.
{"formula": "WPd4Pt4", "space_group": "I4/mmm", "property": "electric field gradients and quadrupole couplings", "method": {"name": "r²SCAN", "program": "our DFT code", "known_error": "These runs use's own PAW data, which differ from the ground state's."}, "notes": ["The gradients are for atoms at rest. Vzz is the tensor's principal value of largest size. A coupling is the size of eQVzz/h, for the isotope's tabulated quadrupole moment Q (Stone, IAEA, INDC(NDS)-0833, 2021).", "Spin–orbit coupling is left out, which can move the gradients at and beside W and Pt. In our tests it moved some heavy elements' by next to nothing, and Bi's in Bi₂Se₃ by over half.", "We haven't compared a gradient at W and Pt with measurement, so the known error doesn't cover it."], "caution": "Some of these results are doubtful; see the notes after them.", "structure": {"cell": {"a": 8.328, "c": 3.916}, "sites": [["W", "2a", 0, 0, 0], ["Pd", "8i", 0.3292, 0, 0], ["Pt", "8h", 0.3384, 0.3384, 0]], "relaxed_in": "r²SCAN", "starting_structure": "a calculated one from the Alexandria database"}, "values": {"sites": {"W": {"Vzz_1e21_V_per_m2": -7.17, "asymmetry": 0.0}, "Pd": {"Vzz_1e21_V_per_m2": 4.75, "asymmetry": 0.39, "isotope": "105Pd", "quadrupole_coupling_size_MHz": 75.9, "highest_NQR_line_MHz": 22.1}, "Pt": {"Vzz_1e21_V_per_m2": -10.4, "asymmetry": 0.19, "Vzz_axis": "at right angles to c"}}}, "ground_state": {"method": "r²SCAN", "program": "our DFT code", "energy_above_hull_meV_per_atom": 0, "magnetic_order": "none"}, "notes_on_the_results": {"notes": ["By Löwdin's projections in our DFT code, Pt's d orbitals hold 8.95 electrons, and dxy + dx²−y² − (dxz + dyz)/2 − dz² is −0.08, with z along the axis of Vzz. These counts move charge from anions to cations, so they compare only between sites with like neighbours, and to about 0.03 electron. A positive imbalance makes Vzz more positive, but uneven p orbitals, which aren't counted, often outweigh it.", "The gradient at Pd and Pt is what is left of large parts that cancel. In our repeats of gradients over 0.3 × 10²¹ V/m² that passed our other checks, our DFT code's and VASP's sizes differed by over a quarter at 3 of 36 sites of Pd.", "At W and Pd, a coarser mesh of k-points may change the gradient by up to a quarter, or by 0.04 × 10²¹ V/m² where it is small."]}, "run_times": {"this_property": ["Our DFT code, r²SCAN single point with electric field gradients (9 atoms, 3,000 k-points): 81 s on 4 vCPUs (Intel Xeon).", "Our DFT code, r²SCAN single point with electric field gradients on a coarser k-mesh as a check (9 atoms, 1,440 k-points): 2.3 min on 4 vCPUs (Intel Xeon).", "Our DFT code, r²SCAN single point (9 atoms, 648 k-points): 24 s on 4 vCPUs (AMD EPYC).", "Together these used 16 vCPU-minutes."]}}